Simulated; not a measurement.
{"formula": "FeAmI6", "space_group": "C2/m", "property": "Bader charges", "method": {"name": "r²SCAN+U+rVV10 (U = 2.5 eV on Fe), with Bader's analysis of the density", "program": "our DFT code", "known_error": "In our tests on over 100 crystals, our DFT code's and VASP's mean charges of an element differed by 0.01 e in the median, and by about 0.3 e at most, in perchlorates, where our DFT code's match a calculation with all the electrons."}, "notes": ["A Bader charge is not an oxidation state: in a salt it's usually smaller, and in an alloy it also counts how the atoms share the space.", "Our own script averages the atoms' charges, and gives any maximum of the density on a bond between two like atoms of a non-metal or metalloid to those atoms.", "Electrons between the atoms, as in an electride, count as an atom's unless the density has a maximum there.", "The values leave out spin–orbit coupling.", "The remaining notes are on the crystal's structure and ground state.", "Nearly all the compounds of Am from which the hull is built are copies of like elements' compounds, so a missing competing phase is likelier than usual.", "A partly filled 5f shell has several states in r²SCAN, and a calculation can end in one that is up to 0.1 eV per atom above the lowest, with another gap and another ranking of the magnetic orders. In our tests against measurement, r²SCAN bound trivalent americium too weakly, by about 0.8 eV for each Am atom, and tetravalent by 0.4. So it can make americium divalent where it really isn't.", "The ground state's moments on americium are the spins alone, without the orbital moments that spin–orbit coupling brings. In trivalent americium, the usual kind, the orbital moment cancels the spin, so americium may really have no moment.", "r²SCAN puts the filled 5f levels of americium too high and the empty ones too low, which can close a gap, and then makes its magnetic order unreliable.", "r²SCAN+U+rVV10 can choose the wrong magnetic order, or give one to a crystal that really has none."], "caution": "The crystal's structure or ground state is in some doubt; see the notes after the results.", "structure": {"cell": {"a": 7.189, "b": 12.552, "c": 6.899, "beta": 89.8}, "sites": [["Fe", "2a", 0, 0, 0], ["Am", "2c", 0, 0, 0.5], ["I", "4i", 0.3281, 0, 0.7693], ["I", "8j", 0.1609, 0.1651, 0.2324]], "relaxed_in": "r²SCAN+U+rVV10 (U = 2.5 eV on Fe)", "starting_structure": "a guess, made by putting other elements into another crystal's structure, with its cell estimated from like compounds, by learned potentials and a fit to DFT's volumes"}, "values": {"mean_charges_e": {"Fe": 1.04, "Am": 1.64, "I": -0.45}, "mean_basin_volumes_Å3": {"Fe": 13.0, "Am": 20.8, "I": 46.1}}, "ground_state": {"method": "r²SCAN+U+rVV10", "program": "our DFT code", "energy_above_hull_meV_per_atom": 86, "magnetic_order": "ferrimagnetic", "kind_of_order_is_decided_in_this_method": false}, "notes_on_the_results": {"notes": ["The remaining notes are on the crystal's structure and ground state.", "The crystal's structure is within 0.1 Å of space group P-31m.", "The magnetic order is undecided, since the runs disagree on how the lowest states rank.", "Against the structure on which the magnetic orders were first compared, the lowest one's relaxation strains the crystal by up to 3.5%.", "The crystal comes out as a metal with its U, which suits insulators: a U favours moments, and an order of charges or orbitals that would open a gap can be missed."]}, "run_times": {"this_property": ["Our DFT code, r²SCAN+U+rVV10 single point with Bader charges (8 atoms, 300 k-points, spin-polarised): 2.1 min on 16 vCPUs (Intel Xeon)."]}}